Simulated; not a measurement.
{"formula": "CaLaAsTe", "space_group": "R3m", "property": "lattice thermal conductivity", "of": {"temperature_K": 300}, "method": {"name": "the phonons' Boltzmann equation with three-phonon, four-phonon and isotope scattering, and wave-like tunnelling between branches, on forces from r²SCAN+rVV10", "program": "The DFT code, phono3py 4.13 and FourPhonon 1.3, with our own scripts for the force constants", "known_error": "In our test of r²SCAN near 300 K on 44 crystals that are bonded in three dimensions, it lay typically 13% above single crystals' measured values and 50% above polycrystals', and one in ten was off by a factor of 2."}, "notes": ["The crystal is taken as perfectly ordered, and any mixing of its elements on one kind of site, as in a solid solution, would usually lower the conductivity, and greatly if their masses differ widely.", "The conductivity is a mean over directions, for the perfect lattice as it is at 0 K, whether or not that survives to this temperature.", "The force constants were fitted to the forces in 150 randomly displaced supercells, with Born charges found by perturbation theory with r²SCAN.", "The strongest bonds set the cubic forces' share, which says little of a loosely held atom.", "The carriers' medians are weighted by the heat that each mode carries, and that of the free path needn't be the product of the other two. These medians follow whichever modes still carry the heat, so more scattering can raise them.", "Branches are counted from the lowest at each wavevector.", "The phonons' mesh has 3,249 wavevectors, and a listed mode's share of the heat is that of all its equivalent wavevectors together. The modes nearest Γ also stand for the longer waves that the mesh misses, so their shares, and those of the lowest frequencies, depend on the mesh.", "Tunnelling between branches is in the conductivity, and is left out of the shares of the heat and of the medians.", "The grains' walls are taken to scatter every phonon. The values by axis within one grain include tunnelling.", "Wavevectors q are in the reciprocal axes of the conventional cell.", "The values leave out spin–orbit coupling.", "The remaining notes are on the crystal's structure and ground state.", "Without spin–orbit coupling, a narrow gap in r²SCAN+rVV10 of a compound of Sb, Te, Hg or Tl can be too wide as well as too narrow.", "With spin–orbit coupling a gap in r²SCAN+rVV10 is usually too narrow, so it needn't be nearer the real one than the gap without."], "values": {"conductivity_W_per_m_K": 5.6, "conductivity_by_axis_W_per_m_K": {"a": 6.0, "b": 6.0, "c": 4.6}, "isotopically_pure_conductivity_W_per_m_K": 5.7, "conductivity_in_100_nm_grains_W_per_m_K": 3.7, "conductivity_by_axis_within_one_100_nm_grain_W_per_m_K": {"a": 4.2, "b": 4.2, "c": 2.8}, "frequency_below_which_heat_is_carried_in_100_nm_grains_cm-1": {"50%": 64, "90%": 121}, "percent_of_heat_by_the_lowest_three_branches_in_100_nm_grains": 75, "lattice_thermal_diffusivity_mm2_per_s": 4.3, "isochoric_heat_capacity_MJ_per_m3_K": 1.3, "heat_carriers": {"median_free_path_nm": 35, "median_speed_km_per_s": 1.8, "median_lifetime_ps": 17, "percent_of_heat_capacity_that_carries_half_the_heat": 3.8}, "frequency_below_which_heat_is_carried_cm-1": {"50%": 55, "90%": 106}, "percent_of_heat_by_frequency_cm-1": {"0 to 20": 9, "20 to 40": 20, "40 to 60": 26, "60 to 80": 23, "80 to 100": 9, "100 to 120": 5, "120 to 140": 2, "140 to 160": 2, "over 160": 3}, "percent_of_heat_by_branch": {"1": 37, "2": 24, "3": 21, "4": 5, "5": 4, "6": 2, "7 to 12": 7}, "modes_that_carry_the_most_heat": [{"branch": 1, "at": "q = (1/19, 1/19, 0)", "equivalent_wavevectors": 6, "frequency_cm-1": 18, "speed_km_per_s": 2.2, "lifetime_ps": 310, "percent_of_heat": 2.2}, {"branch": 1, "at": "q = (1/19, 1/19, 2/3)", "equivalent_wavevectors": 12, "frequency_cm-1": 28, "speed_km_per_s": 2.0, "lifetime_ps": 170, "percent_of_heat": 1.8}, {"branch": 3, "at": "q = (0, 0, 1/3)", "equivalent_wavevectors": 2, "frequency_cm-1": 20, "speed_km_per_s": 3.9, "lifetime_ps": 130, "percent_of_heat": 1.6}, {"branch": 1, "at": "q = (0, 1/19, 1/3)", "equivalent_wavevectors": 6, "frequency_cm-1": 15, "speed_km_per_s": 2.3, "lifetime_ps": 160, "percent_of_heat": 1.5}, {"branch": 1, "at": "q = (1/19, 0, 1/3)", "equivalent_wavevectors": 6, "frequency_cm-1": 15, "speed_km_per_s": 2.2, "lifetime_ps": 150, "percent_of_heat": 1.3}, {"branch": 2, "at": "q = (1/19, 0, 1/3)", "equivalent_wavevectors": 6, "frequency_cm-1": 16, "speed_km_per_s": 2.4, "lifetime_ps": 130, "percent_of_heat": 1.3}, {"branch": 3, "at": "q = (1/19, 0, 0)", "equivalent_wavevectors": 6, "frequency_cm-1": 20, "speed_km_per_s": 4.4, "lifetime_ps": 32, "percent_of_heat": 1.2}, {"branch": 1, "at": "q = (2/19, 1/19, 1/3)", "equivalent_wavevectors": 12, "frequency_cm-1": 28, "speed_km_per_s": 2.0, "lifetime_ps": 94, "percent_of_heat": 1.0}], "heat_capacity_weighted_anharmonic_linewidth_percent_of_frequency": 0.82, "cubic_forces_at_classical_thermal_displacements_percent_of_harmonic": 18, "four_phonon_percent_of_heat_carrying_phonons_scattering": 8, "tunnelling_percent_of_conductivity": 1}, "structure": {"cell": {"a": 4.428, "c": 21.755}, "sites": [["Ca", "3a", 0, 0, 0], ["La", "3a", 0, 0, 0.4823], ["As", "3a", 0, 0, 0.7434], ["Te", "3a", 0, 0, 0.2449]], "relaxed_in": "r²SCAN+rVV10", "starting_structure": "a calculated one from the Alexandria database"}, "ground_state": {"method": "r²SCAN+rVV10", "program": "dft", "energy_above_hull_meV_per_atom": 53, "magnetic_order": "none"}, "notes_on_the_results": {"notes": ["The conductivity would be 10% higher without four-phonon scattering, and 1% lower in the relaxation-time approximation.", "Our own correction for the longest sound waves, which phono3py's mesh samples poorly, gives 5% of the conductivity.", "By the fitted force constants, the lowest optical mode at Γ is 94 cm⁻¹, moving the atoms mostly perpendicular to c, with 55% of its kinetic energy on Te and 38% on La; and the lowest mode of the waves that double the cell, at q = (0, 0, 3/2), is 50 cm⁻¹, moving the atoms mostly perpendicular to c, with 60% of its kinetic energy on La, 20% on Te and 19% on As. A mode can be low because its atoms are heavy, so these shares needn't show which atom is held most loosely.", "A separate calculation of its harmonic spectrum, by frozen waves, found no imaginary mode at its own wavevectors."]}, "run_times": {"this_property": ["Drawing of randomly displaced supercells: 1 s on 4 vCPUs (AMD EPYC).", "r²SCAN+rVV10 single point, 98 runs: from 7 s (32 atoms, 2×2×2 k-mesh) to 23 s (32 atoms, 18 k-points) on 16 vCPUs (AMD EPYC), summing to 20 min.", "r²SCAN+rVV10 single point, 56 runs: from 12 s (16 atoms, 2×2×2 k-mesh) to 30 s (24 atoms, 2×2×2 k-mesh) on 4 vCPUs (AMD EPYC), summing to 22 min.", "r²SCAN DFPT permittivity and Born charges with their ground state (4 atoms, 108 k-points, 256-point k-mesh for the density and further k-points of its own for the field's response): 84 s on 4 vCPUs (AMD EPYC).", "phono3py and FourPhonon, phonon Boltzmann transport with three-phonon scattering and randomly sampled four-phonon processes, after a fit of force constants to given forces (4 atoms, 3,249 three-phonon q-points): 2.0 min on 16 vCPUs (Intel Xeon).", "Together these used 7.5 vCPU-hours."]}}